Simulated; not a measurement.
{"formula": "SmRhO3", "space_group": "Pnma", "property": "lattice thermal conductivity", "of": {"temperature_K": 300}, "method": {"name": "the phonons' Boltzmann equation with three-phonon, four-phonon and isotope scattering, and wave-like tunnelling between branches, on forces from r²SCAN", "program": "Our DFT code, phono3py 4.13 and FourPhonon 1.3, with our own scripts for the force constants", "known_error": "In our test of r²SCAN near 300 K on 44 crystals that are bonded in three dimensions, it lay typically 13% above single crystals' measured values and 50% above polycrystals', and one in ten was off by a factor of 2."}, "notes": ["The conductivity is a mean over directions, for the perfect lattice as it is at 0 K, whether or not that survives to this temperature.", "The force constants were fitted to the forces in 70 randomly displaced supercells, with Born charges found by perturbation theory in our DFT code with r²SCAN.", "The strongest bonds set the cubic forces' share, which says little of a loosely held atom.", "The carriers' medians are weighted by the heat that each mode carries, and that of the free path needn't be the product of the other two. These medians follow whichever modes still carry the heat, so more scattering can raise them.", "Branches are counted from the lowest at each wavevector.", "The phonons' mesh has 315 wavevectors, and a listed mode's share of the heat is that of all its equivalent wavevectors together. The modes nearest Γ also stand for the longer waves that the mesh misses, so their shares, and those of the lowest frequencies, depend on the mesh.", "Tunnelling between branches is in the conductivity, and is left out of the shares of the heat and of the medians.", "The 4f levels of Sm, which scatter phonons and hold heat in a real crystal, are left out.", "An element's sites are numbered in the order in which the structure lists them.", "Wavevectors q are in the reciprocal axes of the conventional cell.", "Our tests of these vibrations against measurement had no crystal with a partly filled 4f shell in the core.", "The remaining notes are on the crystal's structure and ground state.", "Sm is calculated as trivalent, with its 4f electrons held in the core, so their moment and levels are left out. Its PAW file is pslibrary's, regenerated with an added f projector that was set by agreement with VASP.", "Sm's empty 4f level may really lie below the conduction band, and narrow the gap."], "caution": "The crystal's structure or ground state is in some doubt; see the notes after the results.", "structure": {"cell": {"a": 5.814, "b": 7.701, "c": 5.298}, "sites": [["Sm", "4c", 0.0806, 0.25, 0.4723], ["Rh", "4a", 0, 0, 0], ["O", "4c", 0.4599, 0.25, 0.6184], ["O", "8d", 0.1938, 0.5557, 0.6813]], "relaxed_in": "r²SCAN", "starting_structure": "a measured one from the Crystallography Open Database"}, "values": {"conductivity_W_per_m_K": 7.4, "conductivity_by_axis_W_per_m_K": {"a": 8.7, "b": 6.6, "c": 7.0}, "isotopically_pure_conductivity_W_per_m_K": 7.5, "conductivity_in_100_nm_grains_W_per_m_K": 5.1, "conductivity_by_axis_within_one_100_nm_grain_W_per_m_K": {"a": 5.8, "b": 5.0, "c": 4.7}, "frequency_below_which_heat_is_carried_in_100_nm_grains_cm-1": {"50%": 92, "90%": 246}, "percent_of_heat_by_the_lowest_three_branches_in_100_nm_grains": 48, "lattice_thermal_diffusivity_mm2_per_s": 2.7, "isochoric_heat_capacity_MJ_per_m3_K": 2.74, "heat_carriers": {"median_free_path_nm": 33, "median_speed_km_per_s": 2.7, "median_lifetime_ps": 10, "percent_of_heat_capacity_that_carries_half_the_heat": 1.1}, "frequency_below_which_heat_is_carried_cm-1": {"50%": 69, "90%": 212}, "percent_of_heat_by_frequency_cm-1": {"0 to 50": 25, "50 to 100": 42, "100 to 150": 6, "150 to 200": 16, "200 to 250": 5, "250 to 300": 1, "300 to 350": 0, "350 to 400": 1, "over 400": 4}, "percent_of_heat_by_branch": {"1": 21, "2": 17, "3": 25, "4": 2, "5": 2, "6": 1, "7 to 60": 32}, "modes_that_carry_the_most_heat": [{"branch": 3, "at": "q = (1/7, 0, 0)", "equivalent_wavevectors": 2, "frequency_cm-1": 51, "speed_km_per_s": 6.0, "lifetime_ps": 52, "percent_of_heat": 5.7}, {"branch": 3, "at": "q = (0, 0, 1/9)", "equivalent_wavevectors": 2, "frequency_cm-1": 38, "speed_km_per_s": 5.3, "lifetime_ps": 73, "percent_of_heat": 4.9}, {"branch": 3, "at": "q = (1/7, 0, 1/9)", "equivalent_wavevectors": 4, "frequency_cm-1": 69, "speed_km_per_s": 6.0, "lifetime_ps": 20, "percent_of_heat": 3.4}, {"branch": 3, "at": "q = (1/7, 1/5, 0)", "equivalent_wavevectors": 4, "frequency_cm-1": 72, "speed_km_per_s": 5.6, "lifetime_ps": 15, "percent_of_heat": 2.4}, {"branch": 3, "at": "q = (0, 1/5, 0)", "equivalent_wavevectors": 2, "frequency_cm-1": 53, "speed_km_per_s": 5.7, "lifetime_ps": 22, "percent_of_heat": 2.3}, {"branch": 1, "at": "q = (1/7, 0, 1/9)", "equivalent_wavevectors": 4, "frequency_cm-1": 27, "speed_km_per_s": 2.7, "lifetime_ps": 56, "percent_of_heat": 2.0}, {"branch": 1, "at": "q = (0, 1/5, 1/9)", "equivalent_wavevectors": 4, "frequency_cm-1": 34, "speed_km_per_s": 2.9, "lifetime_ps": 46, "percent_of_heat": 2.0}, {"branch": 3, "at": "q = (1/7, 1/5, 1/9)", "equivalent_wavevectors": 8, "frequency_cm-1": 82, "speed_km_per_s": 5.2, "lifetime_ps": 7.5, "percent_of_heat": 1.8}], "heat_capacity_weighted_anharmonic_linewidth_percent_of_frequency": 1.7, "cubic_forces_at_classical_thermal_displacements_percent_of_harmonic": 16, "four_phonon_percent_of_heat_carrying_phonons_scattering": 10, "tunnelling_percent_of_conductivity": 4}, "ground_state": {"method": "r²SCAN", "program": "our DFT code", "energy_above_hull_meV_per_atom": 0, "magnetic_order_without_4f_moments": "none"}, "notes_on_the_results": {"notes": ["The conductivity would be 11% higher without four-phonon scattering, and unchanged in the relaxation-time approximation.", "Our own correction for the longest sound waves, which phono3py's mesh samples poorly, gives 14% of the conductivity.", "The grains' walls are taken to scatter every phonon. The conductivity in grains includes 0.33 W/(m K) of tunnelling, which was calculated again with the walls' scattering added to the modes' widths. The values by axis within one grain include tunnelling.", "Tunnelling isn't calculated again for the mean values without four-phonon scattering and with one isotope of each element, but is held at 0.33 W/(m K).", "By the fitted force constants, the lowest optical mode at Γ is 81 cm⁻¹, with 71% of its kinetic energy on Sm, 16% on Rh and 13% on O (12% on O2); and the lowest mode of the waves that double the cell, at q = (0, 1/2, 0), is 57 cm⁻¹, moving the atoms mostly along c, with 54% of its kinetic energy on Sm, 30% on Rh and 15% on O (11% on O2). A mode can be low because its atoms are heavy, so these shares needn't show which atom is held most loosely.", "A separate calculation of its harmonic spectrum, by frozen waves, found no imaginary mode at its own wavevectors.", "The remaining notes are on the crystal's structure and ground state.", "In our tests on compounds of Rh, Ir, Pd, Pt or Au with oxygen or a halogen, so narrow a gap in r²SCAN was typically 45 to 65% narrower than HSE06's, which may itself be too wide."]}, "run_times": {"this_property": ["Drawing of randomly displaced supercells: 2 s on 4 vCPUs (AMD EPYC).", "Our DFT code, r²SCAN single point, 74 runs: from 12 s (60 atoms, 12 k-points) to 61 s (100 atoms, 18 k-points) on 16 vCPUs (AMD EPYC), summing to 28 min.", "Our DFT code, r²SCAN DFPT permittivity and Born charges with their ground state (20 atoms, 96 k-points, 384-point k-mesh for the field's response in a reduced basis): 4.2 min on 16 vCPUs (AMD EPYC).", "phono3py and FourPhonon, phonon Boltzmann transport with three-phonon scattering and randomly sampled four-phonon processes, after a fit of force constants to given forces (20 atoms, 315 three-phonon q-points): 5.2 min on 16 vCPUs (Intel Xeon).", "Together these used 9.8 vCPU-hours."]}}